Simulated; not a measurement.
{"formula": "CuGaSe2", "space_group": "I-42d", "property": "the gap and the moments in HISS, a hybrid with two range separations", "method": {"name": "a middle-range hybrid, starting from the crystal as relaxed in r²SCAN", "program": "dft", "run_in": "HISS", "in_general": "HISS has exact exchange only at middle range (Lucero et al., 2012). Spin–orbit coupling and zero-point motion are left out. Allowing for those, in our tests it usually beat HSE06 in main-group semiconductors above 1.5 eV (tetrahedral ones mostly within 0.3), copper and silver halides, and wide-gap ionic crystals, though there it stays too narrow. Narrower gaps were too wide, and transition-metal oxides' by up to 3 eV. The DFT code gives the levels and the moments, and our own scripts find the band edges among them.", "caveats": ["The authors of HISS fitted its three parameters partly to the band gaps of a small set of solids, and this crystal may have been among them."]}, "notes": ["The DFT code calculated the crystal as relaxed in r²SCAN, with no atom moved, in HISS, which has exact exchange only at middle range, on PBE: at most 36%, where two electrons are 0.8 Å apart, and none where they meet or are far apart."], "values": {"band_gap_by_HISS_in_eV": 1.82, "excess_of_the_least_direct_gap_over_the_band_gap_by_HISS_in_eV": 0}, "structure": {"cell": {"a": 5.608, "c": 11.097}, "sites": [["Cu", "4a", 0, 0, 0], ["Ga", "4b", 0, 0, 0.5], ["Se", "8d", 0.2464, 0.25, 0.125]], "relaxed_in": "r²SCAN", "starting_structure": "a measured one from the Crystallography Open Database"}, "notes_on_the_results": {"notes": ["Band gap (HISS): 1.82 eV, direct, at Γ. r²SCAN's own gap is 0.57 eV, and direct."]}, "run_times": {"this_calculation": ["HISS single point with band energies (8 atoms, 5×5×5 k-mesh, bands at 1 k-point): 77 s on 16 vCPUs (Intel Xeon)."]}}